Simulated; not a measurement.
{"formula": "BaCa(CO3)2", "space_group": "P2_1/m", "property": "relaxed structure and formation energy", "method": {"name": "r²SCAN", "program": "dft", "known_error": "On oxides and halides in our tests, it missed measured formation enthalpies by 0.07 eV per atom and volumes by 1% on average. Its competing phases and elements may have used one too. Put on one zero, their energies agreed within 0.13 meV per atom in nine of ten, but about one magnetic run in fifty ended in another state."}, "notes": ["A learned potential took the relaxation's first steps, and DFT finished it. No distortion of lower symmetry was looked for, except any that an order of spins or orbitals brings, so the crystal may be unstable against one.", "The hull is built from a list of measured and predicted phases of these elements, in the same method. Most of those were relaxed by a learned potential and then loosely by DFT, which in a few left the potential's cell as it was.", "A label such as C1 counts that element's sites, in the structure's order.", "The formation energy is relative to bcc Ba, fcc Ca, graphite and O₂ molecules.", "The gap in r²SCAN is typically 20 to 30% too narrow, by our tests."], "structure": {"cell": {"a": 6.541, "b": 5.249, "c": 8.094, "beta": 106.21}, "sites": [["Ba", "2e", 0.2102, 0.25, 0.3518], ["Ca", "2e", 0.3038, 0.25, 0.8767], ["C", "2e", 0.7478, 0.25, 0.399], ["C", "2e", 0.7531, 0.25, 0.8854], ["O", "2e", 0.64, 0.25, 0.5085], ["O", "2e", 0.9374, 0.25, 0.8638], ["O", "4f", 0.1923, 0.5382, 0.6538], ["O", "4f", 0.3475, 0.5394, 0.1064]], "relaxed_in": "r²SCAN", "before_relaxation": {"source": "a measured one from the Crystallography Open Database", "space_group": "P2_1/m", "cell": {"a": 6.544, "b": 5.234, "c": 8.092, "beta": 106.05}, "sites": [["Ba", "2e", 0.2118, 0.25, 0.3526], ["Ca", "2e", 0.3014, 0.25, 0.8768], ["C", "2e", 0.7483, 0.25, 0.3972], ["C", "2e", 0.7532, 0.25, 0.8851], ["O", "2e", 0.6393, 0.25, 0.5057], ["O", "2e", 0.9356, 0.25, 0.8617], ["O", "4f", 0.1911, 0.538, 0.6543], ["O", "4f", 0.3474, 0.5396, 0.1066]]}}, "values": {"formation_energy_eV_per_atom": -2.445, "energy_above_hull_meV_per_atom": 0, "cohesive_energy_eV_per_atom": 6.08, "band_gap_eV": 5.4, "gap_is_direct": false, "least_direct_gap_eV": 5.44, "density_g_per_cm3": 3.7, "volume_Å3_per_atom": 13.34, "magnetic_order": "none", "dimensions_of_bonding": 3, "is_polar": false, "nearest_neighbours_Å": {"C–O": 1.27, "Ca–O": 2.31, "Ba–O": 2.74}, "neighbours": {"Ba": "11 O at 2.74 to 3.15 Å", "Ca": "7 O at 2.31 to 2.50 Å", "C1 and C2": "3 O at 1.27 to 1.30 Å", "O1": "1 C at 1.28 Å and 3 Ba (1 at 2.74 and 2 at 2.92 Å)", "O2 and O3": "1 C at 1.27 to 1.29 Å, 1 Ca at 2.31 to 2.37 Å and 2 Ba at 2.85 to 3.15 Å", "O4": "1 C at 1.30 Å, 2 Ca at 2.35 and 2.50 Å and 1 Ba at 2.84 Å"}, "shortest_distances_of_other_pairs_Å": {"Ba–C": 3.15, "Ca–Ca": 3.82}, "lowest_mixture_of_other_formulas": [{"formula": "BaCO3", "space_group": "Pnma", "share_of_atoms": 0.5, "formation_energy_eV_per_atom": -2.45, "structure_is_from": "the Materials Project"}, {"formula": "CaCO3", "space_group": "R-3c", "share_of_atoms": 0.5, "formation_energy_eV_per_atom": -2.433, "structure_is_from": "the Materials Project"}], "energy_above_that_mixture_meV_per_atom": -3}, "measured": ["Measured at an unlisted temperature: a = 6.544 Å, b = 5.234 Å, c = 8.092 Å and β = 106.05° (Journal of Research of the National Bureau of Standards - Physics and Chemistry 75A, 197, 1971; COD 9013465). The relaxed volume is 0.2% larger. In the measured cell, the relaxed fractional coordinates put every atom within 0.03 Å of its measured place.", "The measured bulk modulus is 57 ± 3 GPa, at room temperature, by x-ray diffraction under pressure, on natural single crystals and powder (Chuliá-Jordán et al., Scientific Reports, 2022).", "The measured pressure of the first change of structure is about 5.5 GPa, to the monoclinic Pm structure of post-barytocalcite, at room temperature, by x-ray diffraction under pressure, on natural single crystals and powder (Chuliá-Jordán et al., Scientific Reports, 2022).", "Measured: density 3.65 g/cm³ (barytocalcite, calculated from X-ray cell).", "Measured: density 3.72 g/cm³ (barytocalcite, X-ray density, X-ray cell).", "Measured: density 3.71 g/cm³ (barytocalcite).", "Measured: volume 13.32 Å³/atom (diffraction)."], "notes_on_the_results": {"notes": ["Through its 11 O, Ba shares edges with 6 Ba, 4 Ca and 5 C, and corners with 2 Ca and 1 C. Through its 7 O, Ca shares edges with 4 Ba, 2 Ca and 1 C, and corners with 2 Ba and 5 C. Through its 3 O, C1 shares edges with 3 Ba, and corners with 1 Ba and 2 Ca. Through its 3 O, C2 shares edges with 2 Ba and 1 Ca, and corners with 3 Ca.", "Another structure of this formula, a measured one (COD 9009294) in space group P321, lies 3 meV per atom above the crystal, which counts as a tie, and has nearly the same volume.", "The relaxed crystal is itself among the listed phases, one from the Materials Project, and the Materials Project or the COD lists a sample in its space group.", "No moments survive from a start with parallel spins.", "The band gap is indirect, from the zone-boundary point k = (0.5, 0, 0) to the zone-boundary point k = (0.5, 0, −0.5). The least direct gap lies at the zone-boundary point k = (0.5, 0, −0.5). Here k is in the reciprocal axes of the conventional cell."]}, "run_times": {"relaxation_and_ground_state": ["r²SCAN single point (20 atoms, 36 k-points, spin-polarised): 19 s on 4 vCPUs (AMD EPYC).", "r²SCAN single point (20 atoms, 150 k-points): 10 s on 16 vCPUs (AMD EPYC).", "r²SCAN relaxation (20 atoms, 36 k-points, 6 steps): 9 s on 16 vCPUs (AMD EPYC).", "r²SCAN single point with band energies (20 atoms, 36 k-points, bands at 101 k-points): 14 s on 16 vCPUs (AMD EPYC).", "r²SCAN single point with band energies, 2 runs (20 atoms, 36 k-points): 11 s (bands at 10 k-points) and 14 s (bands at 20 k-points) on 4 vCPUs (AMD EPYC).", "Together these used 12 vCPU-minutes."]}}